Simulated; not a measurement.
{"formula": "Zn3SeS2", "space_group": "Cc", "property": "point defect", "of": {"defect": "Ce on Zn's site", "site": ["Zn", "4a", 0.0152, 0.2437, 0.5009]}, "method": {"name": "r²SCAN supercell at one k-point, searched from several starting structures in PBEsol, corrected for its size, and set against HSE06's band edges", "program": "VASP 6.6.1, with our DFT code for the band edges and the permittivity, and pydefect 0.10.1 for the correction", "known_error": "Levels of a 4f shell weren't checked against measurement, but in r²SCAN Eu's lay 1.1 and 2.9 eV nearer the valence band, in two crystals, than an empirical model of spectra puts them; formation energies were 0.5 eV off for Schottky and Frenkel pairs, nearly all in halides, and a like calculation of neutral oxygen vacancies was 0.8 eV off."}, "notes": ["Charges from +2 to 0 were calculated, in a supercell of 48 atoms whose images lie 10.3 Å apart. There, at one mean-value k-point, away from Γ, VASP relaxed twelve defect structures with PBEsol, and then, with r²SCAN, the best at each charge that the defect held. A relaxation stops, often at its first step in the second functional, once it is predicted to gain under 4 meV more in the first or 8 meV in the second, and that gain is counted. One that runs out of steps may have up to 50 meV left. The size correction (after Kumagai and Oba) uses a static permittivity of 8.9. Of three sites it is on the one that is lowest at a charge of +2, by 0.31 and 0.42 eV in PBEsol. Its other charges were started only there, and on another site its levels may differ.", "The remaining notes are on the crystal's structure and ground state.", "The gap in r²SCAN is typically 20 to 30% too narrow, by our tests."], "caution": "Some of these results are doubtful; see the notes after them.", "values": {"host_band_gap_eV": 2.98, "stable_charges": [2, 1, 0], "further_charges_may_be_stable": true, "transition_levels": [{"charges": "+2/+1", "above_valence_band_eV": 0.06, "below_conduction_band_eV": 2.93}, {"charges": "+1/0", "above_valence_band_eV": null, "below_conduction_band_eV": null}], "formation_energy_with_fermi_level_at_valence_band_top_eV": {"+2": -0.03, "+1": 0.03, "0": null}, "formation_energy_with_fermi_level_in_mid_gap_eV": 1.52, "growth_for_these_energies": {"favours_the_defect": "most", "chemical_potentials_from_elements_at_0_K_eV": {"Ce": -3.11, "Zn": 0.0}, "in_equilibrium_with": ["the phases into which the crystal would decompose, in its place", "elemental Zn", "solid ZnS from the Materials Project", "solid Ce₂S₃ from the Materials Project"]}, "unpaired_electrons": {"+2": 0, "+1": 1}}, "structure": {"cell": {"a": 6.712, "b": 11.63, "c": 6.71, "beta": 109.46}, "sites": [["Zn", "4a", 0, 0.0828, 0], ["Zn", "4a", 0.0152, 0.2437, 0.5009], ["Zn", "4a", 0.0183, 0.4102, 0.0132], ["Se", "4a", 0.386, 0.0848, 0.1288], ["S", "4a", 0.3857, 0.2524, 0.6301], ["S", "4a", 0.3865, 0.417, 0.1297]], "relaxed_in": "r²SCAN", "starting_structure": "a calculated one from the Alexandria database"}, "ground_state": {"method": "r²SCAN", "program": "our DFT code", "energy_above_hull_meV_per_atom": 6, "magnetic_order": "none"}, "notes_on_the_results": {"notes": ["Aligned by the mean electrostatic potential, HSE06's valence-band top lies 0.40 eV below r²SCAN's, and its conduction-band bottom 0.21 eV above r²SCAN's, whose gap is 2.37 eV with the supercell's settings. Unless it is said below, a deep level stays put while those edges move, so its depth changes by that edge's shift.", "The level (+1/0) isn't given: a further electron may well be held like the one before it, but this method can't show how deeply. It isn't known whether the defect can turn negative.", "At a charge of +2, it has 3 S at 2.61 Å and 1 Se at 3.00 Å, where Zn had 3 S at 2.35 Å and 1 Se at 2.44 Å, and lies 1.0 Å off the site. At a charge of +1, with one unpaired electron and 97% of the atoms' spin on one Ce, it has 3 S at 2.69 Å and 1 Se at 3.08 Å, where Zn had 3 S at 2.35 Å and 1 Se at 2.44 Å, and lies 0.9 Å off the site.", "These energies put the crystal 6 meV per atom above its competing phases of other formulas, which is within the functional's error, so it is taken as level with them, which narrows the chemical potentials' range or fixes them.", "Where Ce has a partly filled d or f shell, its levels are less sure, since r²SCAN misplaces such a shell. Spin–orbit coupling is left out, though it is strong in the f shell of Ce. That near the valence-band top, and at so high a charge, (+2/+1) may not lie in the gap at all, given the error of the correction for the cell's size.", "These further numbers aren't settled. By r²SCAN's own states, at +2, +1 and 0, (+1/0) lies 0.06 eV inside the conduction band.", "These numbers aren't settled, and are only for information. With the Fermi level at the valence-band top, the formation energy came out at 2.98 eV or less at a charge of 0. A bound isn't a run's energy, but that of the next charge with a weakly bound carrier added.", "With the Fermi level less than 0.01 eV above the valence-band top its energy is below zero, so it would form until it had pushed the Fermi level back.", "The level (+2/+1) lies inside r²SCAN's own valence band, and would leave the gap if it moved with that edge to HSE06's. Only the nearest neighbours are listed, so longer bonds may be left out. HSE06 often makes so wide a gap too narrow, by a few tenths of an eV or, in the widest, by over 2 eV, so levels may lie further from one edge or both than is given, and one just inside the true gap may be missed. The edges' error also passes into the formation energies of charged states, and of those with a shallow or localised carrier."]}, "run_times": {"this_property": ["Our DFT code, r²SCAN single point (12 atoms, 36 k-points): 7 s on 4 vCPUs (Intel Xeon 6975P-C).", "Our DFT code, HSE06 single point with band energies (12 atoms, 36 k-points, bands at 1 k-point): 80 s on 16 vCPUs (AMD EPYC).", "Our DFT code, r²SCAN single point with band energies (12 atoms, 100 k-points, bands at 4 k-points): 27 s on 4 vCPUs (AMD EPYC).", "Our DFT code, r²SCAN DFPT Γ-point phonons, permittivity and Born charges with their ground state (12 atoms, 4×4×4 k-mesh, further k-points of its own for the field's response): 79 s on 16 vCPUs (AMD EPYC).", "pydefect, finite-size charge corrections, 9 runs: 2 s each on 4 vCPUs, summing to 18 s.", "Its runs, timed or not, include those on the perfect crystal, and any on an element, but not those behind its hull of competing phases."]}}